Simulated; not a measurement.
{"formula": "La3PtBi", "space_group": "Pnma", "property": "electric field gradients and quadrupole couplings", "method": {"name": "r²SCAN+rVV10", "program": "our DFT code", "known_error": "In our tests on 74 crystals, 83 quadrupole couplings of various elements lay typically 10% from the measured ones, and within 25% four times in five, though small ones can be far off."}, "notes": ["The gradients are for atoms at rest. Vzz is the tensor's principal value of largest size. A coupling is the size of eQVzz/h, for the isotope's tabulated quadrupole moment Q (Stone, IAEA, INDC(NDS)-0833, 2021, and for Bi arXiv:2503.19488). A site's number counts its element's sites in the structure's order. The gradients are calculated with harder PAW data than usual, which can change the gradients at elements other than Bi by about a tenth.", "Spin–orbit coupling is left out, which can move the gradients at and beside Pt and Bi. In our tests it moved some heavy elements' by next to nothing, and Bi's in Bi₂Se₃ by over half.", "The gradient at Pt is what is left of large parts that cancel. In our repeats of gradients over 0.3 × 10²¹ V/m² that passed our other checks, our DFT code's and VASP's sizes differed by over a quarter at 3 of 36 sites of Pd and 12 of 55 of Pt.", "At La1, La2, La3 and Pt, a coarser mesh of k-points may change the gradient by up to a quarter, or by 0.04 × 10²¹ V/m² where it is small."], "caution": "Some of these results are doubtful; see the notes after them.", "structure": {"cell": {"a": 8.335, "b": 4.548, "c": 16.982}, "sites": [["La", "4c", 0.0129, 0.25, 0.0954], ["La", "4c", 0.1605, 0.25, 0.7063], ["La", "4c", 0.3571, 0.25, 0.9489], ["Pt", "4c", 0.2691, 0.25, 0.541], ["Bi", "4c", 0.1336, 0.25, 0.299]], "relaxed_in": "r²SCAN+rVV10", "starting_structure": "a calculated one from the Alexandria database"}, "values": {"sites": {"La1": {"Vzz_1e21_V_per_m2": 4.16, "asymmetry": 0.21, "isotope": "139La", "quadrupole_coupling_size_MHz": 20.7, "highest_NQR_line_MHz": 4.42}, "La2": {"Vzz_1e21_V_per_m2": 4.62, "asymmetry": 0.82, "isotope": "139La", "quadrupole_coupling_size_MHz": 23.0, "highest_NQR_line_MHz": 4.58}, "La3": {"Vzz_1e21_V_per_m2": 11.4, "asymmetry": 0.4, "isotope": "139La", "quadrupole_coupling_size_MHz": 56.9, "highest_NQR_line_MHz": 12.0}, "Bi": {"Vzz_1e21_V_per_m2": 9.31, "asymmetry": 0.26, "Vzz_axis": "at 87° to its shortest bond (to La)", "isotope": "209Bi", "quadrupole_coupling_size_MHz": 95.0, "highest_NQR_line_MHz": 15.7}}}, "ground_state": {"method": "r²SCAN+rVV10", "program": "our DFT code", "energy_above_hull_meV_per_atom": 41, "magnetic_order": "none"}, "notes_on_the_results": {"notes": ["By Löwdin's projections, Bi's p orbital along the axis of Vzz holds 1.27 electrons, and the two across it 1.26 each on average. These counts move charge from anions to cations, so they compare only between sites with like neighbours, and to about 0.03 electron. In our tests an imbalance of under 0.2 electron followed the gradient poorly.", "Where the asymmetry is near 1, Vzz's sign and axis say little.", "The remaining notes are on the crystal's structure and ground state.", "Started from a learned potential's guess instead, DFT relaxes the crystal into another form, with space group Pnma and 31.60 Å³ per atom, which is 31 meV per atom lower.", "Another structure of this formula, one from Alexandria in space group Pnma too but with its atoms arranged differently, lies 31 meV per atom below the crystal."]}, "run_times": {"this_property": ["Our DFT code, r²SCAN+rVV10 single point with electric field gradients, 2 runs (20 atoms, 800 eV cutoff): 2.4 min (144 k-points) and 3.6 min (324 k-points) on 16 vCPUs (Intel Xeon).", "Our DFT code, r²SCAN+rVV10 single point (20 atoms, 144 k-points): 87 s on 16 vCPUs (Intel Xeon).", "Together these used 2.0 vCPU-hours."]}}